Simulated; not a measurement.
{"formula": "PtAu2In6", "space_group": "Immm", "property": "electric field gradients and quadrupole couplings", "method": {"name": "r²SCAN", "program": "dft", "known_error": "In our tests on 74 crystals, 83 quadrupole couplings of various elements lay typically 10% from the measured ones, and within 25% four times in five, though small ones can be far off."}, "notes": ["Spin–orbit coupling is left out, which can move the gradients at and beside Pt, Au and In. In our tests it moved some heavy elements' by next to nothing, and Bi's in Bi₂Se₃ by over half."], "caution": "Some of these results are doubtful; see the notes after them.", "values": {"sites": null}, "structure": {"cell": {"a": 4.596, "b": 6.503, "c": 13.797}, "sites": [["Pt", "2a", 0, 0, 0], ["Au", "4i", 0, 0, 0.3336], ["In", "4h", 0, 0.2579, 0.5], ["In", "8l", 0, 0.246, 0.1636]], "relaxed_in": "r²SCAN", "starting_structure": "a guess, made by putting other elements into another crystal's structure, and relaxing or resizing it with learned potentials"}, "ground_state": {"method": "r²SCAN", "program": "dft", "energy_above_hull_meV_per_atom": 0, "magnetic_order": "none"}, "notes_on_the_results": {"notes": ["The gradients are for atoms at rest. Vzz is the tensor's principal value of largest size, in 10²¹ V/m², and η its asymmetry. C_Q is the size of eQVzz/h, for ¹⁹⁷Au, which has spin 3/2 and Q = +547 mb (Stone, IAEA, INDC(NDS)-0833, 2021). A site's number counts its element's sites in the structure's order. None is given as a value, since a gradient at Au didn't settle.", "The gradient at Au didn't settle, since its Vzz of about −0.45 changes by 0.34 on a coarser mesh of k-points.", "Vzz at other sites: Pt +0.83, In1 −5.10 (with η = 0.92, so of unsure sign), In2 −5.07. Vzz at Pt is unsure, since it changes much with the k-points.", "At another element's site that isn't called unsure, a coarser mesh of k-points may change the gradient by up to a quarter, or by 0.04 × 10²¹ V/m² where it is small."]}, "run_times": {"this_property": ["r²SCAN single point with electric field gradients, 2 runs (9 atoms, 800 eV cutoff): 33 s (960 k-points) and 72 s (1,944 k-points) on 16 vCPUs (AMD EPYC)."]}}